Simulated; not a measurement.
{"formula": "CsPbFe2Cl8", "space_group": "P-1", "property": "electric field gradients and quadrupole couplings", "method": {"name": "r²SCAN+U+rVV10 (U = 2.5 eV on Fe)", "program": "dft", "known_error": "In our tests on 74 crystals, none a known magnet or with a U, 83 quadrupole couplings lay typically 10% from the measured ones, but small ones can be far off, and in four salts with nearly degenerate d orbitals Fe's Mössbauer splittings were mostly 1.6 to 3 times too large."}, "notes": ["The gradients are for atoms at rest. Vzz is the tensor's principal value of largest size. A coupling is the size of eQVzz/h, for the isotope's tabulated quadrupole moment Q (Stone, IAEA, INDC(NDS)-0833, 2021). A site's number counts its element's sites in the structure's order.", "Spin–orbit coupling is left out, which can move the gradients at and beside Pb. In our tests it moved some heavy elements' by next to nothing, and Bi's in Bi₂Se₃ by over half.", "We haven't compared a gradient at Pb with measurement, so the known error doesn't cover it.", "The gradients are those of the magnetic state, whose order, uneven filling of the orbitals or slight distortion can give a site a gradient or an asymmetry that the structure's symmetry forbids. Where it makes a site's atoms differ, the largest is given. An NQR line leaves out the hyperfine field of that order, which would split it.", "The remaining notes are on the crystal's structure and ground state.", "r²SCAN+U+rVV10 can choose the wrong magnetic order, or give one to a crystal that really has none.", "With a U, an order of the d orbitals can distort a crystal far more than it really does."], "caution": "Some of these results are doubtful; see the notes after them.", "values": {"sites": {"Cs": {"Vzz_1e21_V_per_m2": 7.17, "asymmetry": 0.85, "isotope": "133Cs", "quadrupole_coupling_size_MHz": 0.595, "highest_NQR_line_MHz": 0.118}, "Pb": {"Vzz_1e21_V_per_m2": 8.0, "asymmetry": 0.94}, "Fe": {"Vzz_1e21_V_per_m2": 8.22, "asymmetry": 0.35}, "Cl1": {"Vzz_1e21_V_per_m2": 7.37, "asymmetry": 0.89, "Vzz_axis": "at 22° to its shortest bond (to Fe)", "isotope": "35Cl", "quadrupole_coupling_size_MHz": 14.6, "highest_NQR_line_MHz": 8.18}, "Cl2": {"Vzz_1e21_V_per_m2": 8.28, "asymmetry": 0.46, "Vzz_axis": "at 17° to its shortest bond (to Fe)", "isotope": "35Cl", "quadrupole_coupling_size_MHz": 16.4, "highest_NQR_line_MHz": 8.47}, "Cl3": {"Vzz_1e21_V_per_m2": 8.34, "asymmetry": 0.83, "Vzz_axis": "at 18° to its shortest bond (to Fe)", "isotope": "35Cl", "quadrupole_coupling_size_MHz": 16.5, "highest_NQR_line_MHz": 9.13}, "Cl4": {"Vzz_1e21_V_per_m2": 9.1, "asymmetry": 0.12, "Vzz_axis": "towards a neighbouring Fe", "isotope": "35Cl", "quadrupole_coupling_size_MHz": 18.0, "highest_NQR_line_MHz": 9.01}}}, "structure": {"cell": {"a": 6.106, "b": 6.364, "c": 10.18, "alpha": 82.88, "beta": 81.07, "gamma": 72.28}, "sites": [["Cs", "1a", 0, 0, 0], ["Pb", "1b", 0, 0, 0.5], ["Fe", "2i", 0.4282, 0.4009, 0.2778], ["Cl", "2i", 0.1798, 0.6919, 0.7205], ["Cl", "2i", 0.2884, 0.7762, 0.2748], ["Cl", "2i", 0.299, 0.2753, 0.4848], ["Cl", "2i", 0.3787, 0.2829, 0.0914]], "relaxed_in": "r²SCAN+U+rVV10 (U = 2.5 eV on Fe)", "starting_structure": "a calculated one from the Alexandria database"}, "ground_state": {"method": "r²SCAN+U+rVV10", "program": "dft", "energy_above_hull_meV_per_atom": 102, "magnetic_order": "ferromagnetic", "kind_of_order_is_decided_in_this_method": false}, "notes_on_the_results": {"notes": ["By Löwdin's projections, Cl2's p orbital along the axis of Vzz holds 1.76 electrons, and the two across it 1.88 each on average; Cl3's p orbital along the axis of Vzz holds 1.76 electrons, and the two across it 1.89 each on average; Cl4's p orbital along the axis of Vzz holds 1.76 electrons, and the two across it 1.89 each on average. These counts move charge from anions to cations, so they compare only between sites with like neighbours, and to about 0.03 electron. In our tests an imbalance of under 0.2 electron followed the gradient poorly.", "At Cs, Pb and Fe, a coarser mesh of k-points may change the gradient by up to a quarter, or by 0.04 × 10²¹ V/m² where it is small.", "Where the asymmetry is near 1, Vzz's sign and axis say little.", "The remaining notes are on the crystal's structure and ground state.", "The crystal's relaxation began in space group C2/m with 12 atoms in the primitive cell, and didn't keep that symmetry.", "The magnetic order is undecided, since an order that lay near or below parallel spins in rougher runs has no final run on this structure.", "The electrons with a U may settle in several states, and this is the lowest that a search found in this cell.", "The ground state's Fermi level lies about 0.2 eV above a gap of about 1.1 eV, with 1 electron between them for every 12 atoms, and about 0.1 eV below a gap of about 1.5 eV, with 1 hole between them for every 12 atoms.", "The crystal comes out as a metal with its U, which suits insulators: a U favours moments, and an order of charges or orbitals that would open a gap can be missed."]}, "run_times": {"this_property": ["r²SCAN+U+rVV10 single point with electric field gradients (24 atoms, 300 k-points, spin-polarised): 3.0 min on 32 vCPUs (AMD EPYC).", "r²SCAN+U+rVV10 single point with electric field gradients (24 atoms, 128 k-points, spin-polarised): 4.6 min on 16 vCPUs (Intel Xeon).", "r²SCAN+U+rVV10 single point (24 atoms, 128 k-points, spin-polarised): 7.9 min on 16 vCPUs (Intel Xeon).", "Together these used 4.9 vCPU-hours."]}}